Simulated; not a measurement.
{"formula": "Cu5Te2S2", "space_group": "C2/m", "property": "Bader charges", "method": {"name": "r²SCAN, with Bader's analysis of the density", "program": "our DFT code", "known_error": "In our tests on over 100 crystals, our DFT code's and VASP's mean charges of an element differed by 0.01 e in the median, and by about 0.3 e at most, in perchlorates, where our DFT code's match a calculation with all the electrons."}, "notes": ["Sites are numbered by element in the order of the structure's list, and are given only where an element's atoms differ by 0.05 e or more.", "A Bader charge is not an oxidation state: in a salt it's usually smaller, and in an alloy it also counts how the atoms share the space.", "Our own script averages the atoms' charges, and gives any maximum of the density on a bond between two like atoms of a non-metal or metalloid to those atoms.", "Electrons between the atoms, as in an electride, count as an atom's unless the density has a maximum there.", "The values leave out spin–orbit coupling."], "values": {"mean_charges_e": {"Cu": 0.39, "Te": -0.14, "S": -0.84}, "charges_of_unlike_sites_e": {"Cu1": 0.43, "Cu2": 0.27, "Cu3": 0.49}, "mean_basin_volumes_Å3": {"Cu": 14.3, "Te": 30.9, "S": 21.2}}, "structure": {"cell": {"a": 12.328, "b": 3.954, "c": 7.219, "beta": 93.15}, "sites": [["Cu", "2a", 0, 0, 0], ["Cu", "4i", 0.1856, 0, 0.4599], ["Cu", "4i", 0.3268, 0, 0.008], ["Te", "4i", 0.3989, 0, 0.3796], ["S", "4i", 0.1552, 0, 0.1456]], "relaxed_in": "r²SCAN", "starting_structure": "a calculated one from the Alexandria database"}, "ground_state": {"method": "r²SCAN", "program": "our DFT code", "energy_above_hull_meV_per_atom": 43, "magnetic_order": "none"}, "run_times": {"this_property": ["Our DFT code, r²SCAN single point with Bader charges (9 atoms, 540 k-points): 18 s on 16 vCPUs (AMD EPYC)."]}}